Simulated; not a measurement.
{"formula": "Ca2YAu2", "space_group": "P4/mbm", "property": "plasma frequency and Fermi velocity", "method": {"name": "r²SCAN", "program": "The DFT code and BoltzTraP2 26.3.1", "known_error": "In our tests on 28 metals, its plasma frequencies missed the measured ones by 13% in the median and were mostly too high, most of all in the magnets Fe and FeSn, at 1.7 and 2.6 times the measured."}, "notes": ["BoltzTraP2 interpolated the bands from 532 irreducible k-points. The sums over the Fermi surface are at 300 K, without spin–orbit coupling. The plasma frequency is Drude's, unscreened. All electrons are taken to have one mean free path λ, which isn't calculated. Correlations that make electrons heavier are left out."], "structure": {"cell": {"a": 7.76, "c": 4.39}, "sites": [["Ca", "4g", 0.1639, 0.6639, 0], ["Y", "2b", 0, 0, 0.5], ["Au", "4h", 0.3654, 0.8654, 0.5]], "relaxed_in": "r²SCAN", "starting_structure": "a calculated one from the Alexandria database"}, "values": {"plasma_frequency_eV": 2.59, "rms_fermi_velocity_1e5_m_per_s": 3.35, "resistivity_times_mean_free_path_1e-16_ohm_m2": 27.0, "lowest_plasma_frequency_eV": 2.24, "highest_plasma_frequency_eV": 3.18, "resistivity_times_mean_free_path_along_best_axis_1e-16_ohm_m2": 18.9, "resistivity_times_mean_free_path_along_worst_axis_1e-16_ohm_m2": 34.4}, "ground_state": {"method": "r²SCAN", "program": "dft", "energy_above_hull_meV_per_atom": 50, "magnetic_order": "none"}, "notes_on_the_results": {"notes": ["The plasma frequency is 2.24 eV in the ab plane and 3.18 along c, with a root mean square of 2.59. On their own k-mesh, these sums have 0.60 states per eV and atom at the Fermi level.", "The resistivity times λ is 34.4 × 10⁻¹⁶ Ω m² in the ab plane and 18.9 along c, with a harmonic mean of 27.0."]}, "run_times": {"this_property": ["r²SCAN single point with band energies (10 atoms, 160 k-points, bands at 40 k-points): 22 s on 4 vCPUs (AMD EPYC).", "r²SCAN single point with band energies, 6 runs (10 atoms, 160 k-points): from 9 s (bands at 210 k-points) to 19 s (bands at 320 k-points) on 16 vCPUs (AMD EPYC), summing to 96 s.", "BoltzTraP2, band interpolation and Boltzmann transport, 4 runs (10 atoms, 7 bands): from 5 s (40 irreducible k-points) to 7 s (532 irreducible k-points) on 4 vCPUs (AMD EPYC), summing to 23 s.", "Together these used 29 vCPU-minutes."]}}